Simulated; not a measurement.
{"formula": "La3Ni2P2N3", "space_group": "I4/mmm", "property": "surface energy and work function", "of": {"face": "(1 0 1)", "terminations": ["half a plane of La, with N at 0.46 Å and La at 0.92 Å beneath it as cut", "half a plane of La, with Ni at 0.47 Å beneath it as cut"]}, "method": {"name": "r²SCAN on a slab", "program": "dft", "known_error": "In our r²SCAN tests, work functions were 0.2 eV too low on average and up to 0.7 (37 faces of 16 crystals), and five elements' mean surface energies within 21% of measurement; compounds' are untested."}, "notes": ["The slab has no spin, so any moment that Ni would take up at the face is left out.", "The surface stress is rough: in our test on one face of a metal, it went from 0.8 to 1.9 N/m with the mesh and the thickness.", "The cut leaves half of one plane on each side, and a face that ends in a whole plane can have very different values.", "The cut breaks 19.4 La–La (3.77 to 3.80 Å), 15.7 La–N (2.64 to 2.69 Å), 9.7 La–P (3.10 Å), 7.3 La–Ni (3.31 Å), 4.8 Ni–Ni (2.69 Å) and 4.8 Ni–P (2.24 Å) bonds per nm², for the two new faces together.", "The slab's two sides differ, so its energy and stress are their means, and any pair of numbers is in the order of the terminations.", "The slab is bare and stoichiometric. A learned potential (PET-OMat) chose its cut and starting positions, from which r²SCAN relaxed it, with its middle held. A reconstruction may have been missed, and no other thickness was tried."], "structure": {"cell": {"a": 3.803, "c": 21.396}, "sites": [["La", "2a", 0, 0, 0], ["La", "4e", 0, 0, 0.3766], ["Ni", "4d", 0, 0.5, 0.25], ["P", "4e", 0, 0, 0.1951], ["N", "2b", 0, 0, 0.5], ["N", "4e", 0, 0, 0.1152]], "relaxed_in": "r²SCAN", "starting_structure": "a guess, made by putting other elements into another crystal's structure, and relaxing or resizing it with learned potentials", "slab": {"atoms": 60, "thickness_A": 11.2, "surface_cell": {"a": 7.61, "b": 11.03, "gamma": 99.9}}}, "values": {"mean_surface_energy_J_per_m2": 1.54, "work_function_eV": [1.97, 2.81], "mean_tensile_surface_stress_averaged_over_directions_N_per_m": 0.4, "outer_atoms_move_out_from_slab_middle_A": [{"La": -0.17}, {"La": -0.2}]}, "ground_state": {"method": "r²SCAN", "program": "dft", "energy_above_hull_meV_per_atom": 0, "magnetic_order": "none"}, "notes_on_the_results": {"notes": ["Another cut of this face gives 1.49 J/m², as the mean of its two sides.", "Another cut of this face gives 1.61 J/m²."]}, "run_times": {"this_property": ["The learned potential PET-OMat, first guess at the structure, which DFT may not use (10 atoms): 7 s on 4 vCPUs (Intel Xeon).", "The learned potential PET-OMat, screening and relaxations of candidate slabs, 3 runs (at most 112 atoms): from 52 s (1 face) to 5.3 min (14 faces) on 16 vCPUs, summing to 7.5 min.", "r²SCAN relaxation in a fixed cell (10 atoms, 100 k-points, cell with vacuum, 5 steps): 26 s on 4 vCPUs (AMD EPYC).", "r²SCAN relaxation in a fixed cell, 5 runs (cell with vacuum): from 1.8 min (30 atoms, 40 k-points, 6 steps) to 4.4 min (60 atoms, 20 k-points, 9 steps) on 16 vCPUs, summing to 12 min.", "r²SCAN single point (10 atoms, 225 k-points, cell with vacuum): 23 s on 4 vCPUs (AMD EPYC).", "r²SCAN single point, 10 runs: from 31 s (10 atoms, 1,575 k-points) to 2.8 min (80 atoms, 40 k-points, cell with vacuum) on 16 vCPUs (AMD EPYC), summing to 15 min.", "Together these used 9.2 vCPU-hours.", "These runs were for 6 cuts of its faces together."]}}